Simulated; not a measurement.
{"formula": "Li2AgCuBr4", "space_group": "Pmn2_1", "property": "spin–orbit splittings at the band edges", "method": {"name": "r²SCAN with spin–orbit coupling", "program": "dft", "known_error": "In our tests on 11 semiconductors with no atom heavier than tellurium, r²SCAN's split-off energies were typically 5% under the measured ones (in Carrier and Wei, arXiv:cond-mat/0403409), while its gaps are usually too narrow, and its spin splittings have had only one test against measurement (Sakano et al., arXiv:1205.3005)."}, "notes": ["The bands, and so the gap, were made self-consistent with spin–orbit coupling, with no atom moved.", "The remaining notes are on the crystal's structure and ground state.", "r²SCAN binds monovalent Cu in halides too weakly against divalent Cu and the metal, by 0.3 to 0.5 eV for each Cu atom in our tests against measurement. So it makes the real CuCl, CuBr and CuI unstable, and halides with less Cu too stable.", "r²SCAN+rVV10 puts Cu's and Ag's filled d levels too high, so such a compound's gap is typically 1 to 2 eV too narrow, and can close."], "values": {"r²SCAN_gap_without_the_coupling_eV": 2.05, "r²SCAN_gap_with_the_coupling_eV": 2.03, "valence_top_at": "Γ", "conduction_bottom_at": "Γ", "valence_spin_splitting_meV": 0, "valence_spin_splitting_coefficient_α_eV_Å": 0.08, "conduction_spin_splitting_meV": 0, "conduction_spin_splitting_coefficient_α_eV_Å": "under 0.05"}, "structure": {"cell": {"a": 8.37, "b": 7.067, "c": 6.75}, "sites": [["Li", "4b", 0.2483, 0.1713, 0], ["Ag", "2a", 0, 0.3295, 0.4945], ["Cu", "2a", 0, 0.679, 0.994], ["Br", "2a", 0, 0.3467, 0.0968], ["Br", "2a", 0, 0.6877, 0.6341], ["Br", "4b", 0.2339, 0.8393, 0.1293]], "relaxed_in": "r²SCAN+rVV10", "starting_structure": "a calculated one from the Alexandria database"}, "ground_state": {"method": "r²SCAN+rVV10", "program": "dft", "energy_above_hull_meV_per_atom": 43, "magnetic_order": "none"}, "notes_on_the_results": {"notes": ["Without the coupling, neither edge is a threefold level that lies clear of the other bands, so no split-off energy is given.", "Spins at the valence edge: the band's two branches lie within 1 meV of each other. Near Γ they part by 2αk, with a linear coefficient α of 0.08 eV Å along [1 0 0] and next to nothing across it. The spins keep mostly to one axis, along [0 1 0]. Their component along it makes up 93% of their squared length, with each direction of k weighted by its splitting squared. Rashba's pattern makes up 76% of the spins' squared length, with the same weights.", "Spins at the conduction edge: the band's two branches lie within 1 meV of each other. Near Γ they have no splitting that is linear in k, or one with a coefficient under 0.05 eV Å. The fit gives about 0.028, which is too small to be resolved here."]}, "run_times": {"this_property": ["r²SCAN single point, 2 runs (16 atoms): 26 s (36 k-points) and 37 s (96 k-points) on 4 vCPUs (Intel Xeon).", "r²SCAN single point with band energies (16 atoms, 36 k-points, bands at 72 k-points): 8 s on 16 vCPUs (AMD EPYC).", "r²SCAN single point with band energies (16 atoms, 36 k-points, bands at 5 k-points): 20 s on 4 vCPUs (Intel Xeon).", "r²SCAN+SOC single point with band energies (16 atoms, 36 k-points, with a search for the band edges over many further k-points): 1.9 min on 16 vCPUs (Intel Xeon).", "Together these used 38 vCPU-minutes."]}}